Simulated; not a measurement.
{"step": "Al(C2H5)3* → Al(C2H5)2* + C2H5*", "covered_by": "Ir*, 16 in the cell, or 15.6 a nm²", "face": "IrAl(110)", "about": "Part of a network of reactions for the thermal atomic layer deposition of IrAl on itself. The slab was cut from the crystal at rev-vdW-DF2's lattice (a = 3.006 Å), and is 6.5 Å thick, with its lowest 50% of atoms held and Al and Ir outermost. In rev-vdW-DF2 it had the lowest surface energy, by only 1 to 3%, of 8 endings of 5 low-index faces that aren't polar, each in its smallest cell, at chemical potentials midway between those of the film's equilibria with its two neighbouring solids. In rev-vdW-DF2's tests of this slab with Cl, CO and an adatom, a finer k-mesh than the energies' moved an energy of adsorption by up to 0.04 eV (2.2%), a wider cell (where the site was the same) by 0.02 eV (1.0%), and more held layers by 0.08 eV (4.1%), where the percentages are of those energies' mean size.", "method": "Plane-wave PAW DFT in our DFT code. rev-vdW-DF2 made the structures and vibrations, from starts that learned potentials proposed, and r²SCAN+rVV10, optB88-vdW and RPBE are single points on those structures. optB88-vdW is close kin to rev-vdW-DF2, so their agreement shows little. RPBE has no dispersion, so it binds large fragments too weakly, to the slab and to each other. A star marks what is adsorbed. Energies are electronic, with no zero-point energy unless they say so. PET-MAD ran with D3 dispersion. The slab is Al32Ir32, with its lowest 32 atoms held, in a cell of 1.02 nm² by 27.5 Å, with a dipole correction. Its k-mesh is 2×2 shifted for structures and 3×3 for energies, which are extrapolated from a Gaussian smearing of 0.2 eV. Each energy had a search for lower electronic states. rev-vdW-DF2's also tested for a magnet, and the other methods have spin only where it found one. In a bond or a structure the slab's atoms are marked (s) and the layer's (l), and z is from the slab's highest atom under the layer alone. Atoms count as bonded within 1.22 times the sum of their covalent radii plus 0.1 Å, and hollows of different stacking aren't told apart. Wavenumbers are with the slab held still, so by the reduced mass the stretch of a bond to one of its atoms is too low, by up to about half where that atom is much the lighter. The layer is held still too, so the stretch of a heavy atom's bond to one of its light atoms can be several times too low. The layer serves as the surface. Its atoms stay near their places in the lowest arrangement found in which all touch the slab, and none of the slab's moves by over about 1.8 Å. Each energy is taken against that layer alone. Whatever the equation names is added to the whole layer. Whether such a layer would form, or last at a process's temperature, isn't tested here. Each reactant and product is at its lowest found, in a cell of its own with the whole layer.", "the_layer_alone_in_rev-vdW-DF2": {"copies_by_their_bonds": {"Ir to 1 Al and 2 Ir": 4, "Ir to 2 Al and 2 Ir": 4, "Ir to 2 Al and 1 Ir": 4, "Ir to 1 Al and 1 Ir": 4}, "contacts_of_bonding_length_between_copies": {"Ir–Ir": 44}}, "search": "The learned potential PET-MAD began 18 scans and 40 guesses with the bonds half made, and refined the lowest. DFT tried 3 of its lowest paths, and a lower one may exist. Moves between sites are taken to be faster than the step.", "known_errors": ["Against 15 barriers of small molecules on Ru, Rh, Ir and NiAl, derived from measurements (three are those of functionals that match molecular beams, one of them RPBE), the mean absolute error was 0.41 eV (46% of the mean size) in rev-vdW-DF2, 0.50 (55%) in r²SCAN+rVV10, 0.35 (39%) in optB88-vdW and 0.16 (18%) in RPBE. On average rev-vdW-DF2 put the 7 from the gas 0.56 eV (77%) too low, the 5 splittings on the surface 0.29 eV (31%) too low and the 3 recombinations 0.28 eV (22%) too high. In rev-vdW-DF2, 29 differences between them of over 0.2 eV (0.87 on average) were 58% off, and 86% had the right sign. So rev-vdW-DF2 missed our pass mark (0.2 eV and 25%, with differences under 50% off and 85% right in sign). RPBE met it. Trends between faces are barely tested. No measured case had a halogen, a precursor or a large ligand, or was on Mo or a silicide.", "In all 26 whole reactions that were checked against tabulated enthalpies (of metal halides, carbonyls and RuO₄), all four methods put the way from the gaseous precursor to the film too far uphill, by a mean 1.6 to 1.9 eV a molecule (47% to 57% of the mean size). Their spread doesn't show this error, and how it's shared among the steps is unknown.", "That check is of clean faces. Among spectators only two values were checked, water's binding among O on Ru and CO's barrier to burning among O on Rh (with 0.44 of a layer, against the measured 0.5), and the mean absolute error was 0.18 eV (20% of the mean size) in rev-vdW-DF2, 0.33 (37%) in r²SCAN+rVV10, 0.18 (21%) in optB88-vdW and 0.27 (30%) in RPBE. These are too few for a pass.", "A lower arrangement may exist. A fragment that is no step's reactant has seldom had such a start.", "Of 161 random states and tops on covered faces, a search twice as long from another seed found one lower by over 0.1 eV for 29 (18%), by 1.12 eV at most, and only a higher one for 25. It found one for 1 of the 2 that had none.", "In 14 random cases with no spin in the narrower cells, VASP's r²SCAN+rVV10 gave the saddles' heights over their two ends within 0.008 eV of this program's on average (1.0% of their mean size), and 0.04 eV at worst."], "outcome": "On the lowest proposed path DFT found no saddle, and its start relaxed straight to the products. The top is no stationary point: DFT relaxed it with its reacting coordinates held where PET-MAD's path was highest, and with springs on any other bond within the adsorbate that was about to part.", "top_above_the_reactants_eV": {"covered": {"r²SCAN+rVV10": 0.03, "optB88-vdW": 0.09, "RPBE": 0.04}}, "top_above_the_free_molecule_eV": {"covered": {"r²SCAN+rVV10": -3.6, "optB88-vdW": -3.2, "RPBE": -1.38, "signs": "agree"}}, "rates": {"about": "By transition-state theory, at kT/h over the highest in free energy of the top and the two sides, with no tunnelling, diffusion or count of equivalent paths. Where two fragments meet, a constant is per site, and is to be multiplied by both coverages. The adsorbate's atoms vibrate harmonically on a rigid slab, with imaginary modes and those under 50 cm⁻¹ raised to that, which understates the entropy of what is loosely bound. They leave out the layer's own vibrations and the entropy of its arrangements. The products apart have no energy here, so no rise to them is counted.", "°C": [200, 300, 400], "forward": {"rev-vdW-DF2_zero_point_change_to_the_top_eV": -0.01, "rev-vdW-DF2_prefactor_over_the_top_at_300_°C_per_s": "6.3e+11", "log10_rate_constant_per_s": {"rev-vdW-DF2": [11.4, 11.5, 11.5], "r²SCAN+rVV10": [11.6, 11.6, 11.7], "optB88-vdW": [11.0, 11.1, 11.2], "RPBE": [11.5, 11.5, 11.6], "range": [0.6, 0.5, 0.5], "range_without_RPBE": [0.6, 0.5, 0.5]}}, "from_the_gas": {"about": "Of an ideal gas that is trapped at every collision, and then either leaves or takes this step, on 15 sites a nm².", "collisions_per_site_and_s_at_10_Pa": [7600.0, 6900.0, 6300.0], "log10_chance_per_collision": {"rev-vdW-DF2": [0.0, 0.0, 0.0], "r²SCAN+rVV10": [0.0, 0.0, 0.0], "optB88-vdW": [0.0, 0.0, 0.0], "RPBE": [0.0, 0.0, 0.0], "range": [0.0, 0.0, 0.0], "range_without_RPBE": [0.0, 0.0, 0.0]}}}, "in_rev-vdW-DF2": {"apart": {"Al(C2H5)3*": "Al to 3 Ir; C to 1 Ir (×2)"}, "along_the_path": {"top": {"eV_against_the_top_on_the_structures_mesh": 0.0, "parting_Al1–C2_Å": 3.02, "bonded": "Al to 3 Ir; C to 1 Ir (×2)"}, "after": {"eV_against_the_top_on_the_structures_mesh": -0.11, "parting_Al1–C2_Å": 2.6, "bonded": "Al to 3 Ir; C to 1 Ir (×2); H to 1 Ir"}}, "at_the_top": {"bonds_to_the_slab_Å": {"Al1–Ir(l)": [2.47, 2.49, 2.51], "C2–Ir(l)": [2.12], "C9–Ir(l)": [2.14]}, "own_bonds_Å": {"C2–C5": 1.52, "Al1–C9": 2.42, "C9–C12": 1.53, "Al1–C16": 1.97, "C16–C19": 1.53}, "bader_charge_e": 1.11, "bader_charges_e": {"Al1": 2.12, "C2": -0.12, "C5": 0.02, "C9": -0.21, "C12": 0.02, "C16": -0.67, "C19": 0.04}, "work_function_eV": {"the_layer_alone": 5.6, "with_it": 4.54}, "wavenumbers_cm-1": "55 59 62 79 117 122 140 146 165 179 201 209 225 232 245 250 271 342 434 455 598 602 637 672 892 905 908 937 938 942 990 993 998 1166 1172 1175 1186 1199 1211 1342 1345 1354 1365 1394 1415 1415 1419 1421 1435 1450 1459 2558 2767 2870 2886 2901 2908 2911 2930 2939 2945 2963 2983 2984 2996 3004", "structure_Å": "Al1 0.00 0.00 4.12; C2 2.90 0.82 4.28; H3 2.81 -0.12 4.85; H4 4.00 0.82 3.99; C5 2.68 2.04 5.17; H6 1.63 2.13 5.50; H7 2.93 2.98 4.64; H8 3.32 1.98 6.07; C9 0.69 -2.28 4.50; H10 1.54 -2.99 4.46; H11 1.12 -1.48 5.15; C12 -0.49 -2.94 5.23; H13 -1.38 -2.30 5.27; H14 -0.79 -3.87 4.72; H15 -0.20 -3.20 6.27; C16 -0.68 0.54 5.89; H17 -1.74 0.20 5.92; H18 -0.74 1.64 5.83; C19 0.06 0.10 7.15; H20 0.05 -0.99 7.28; H21 -0.40 0.53 8.06; H22 1.11 0.42 7.15; Ir(l) 0.35 -1.78 2.45; Ir(l) 1.78 0.69 2.49; Ir(l) -0.85 0.79 1.92"}}, "notes": ["On the clean face's lowest proposed path DFT found no saddle, as it only falls towards the products, so there is no top to compare."], "doubts": ["Some of these results are doubtful; see the notes after them."], "notes_on_the_results": {"doubts": ["In rev-vdW-DF2 2 of 5 starts of Al(C2H5)3* didn't stay as they were. The lowest of those became Al(C2H5)* + 2 C2H5*, 0.23 eV below the given state, which may be short-lived.", "On PET-MAD 72 of 112 starts of Al(C2H5)3* broke up, so it may split as it lands. Its state is only the lowest that stayed whole.", "Another path has a saddle in rev-vdW-DF2, at +0.03 eV from this top."]}, "run_times": ["a search for a fragment's layers with the learned potential PET-MAD (84 atoms): 1,103 s on 16 vCPUs (AMD EPYC).", "anneals by molecular dynamics, and relaxations with a learned potential, and not DFT (80 atoms): 140 s on one shared H100.", "relaxations with a learned potential, and not DFT (80 atoms): 1 s on one shared H100.", "rev-vdW-DF2 relaxation of a slab in our DFT code, 3 runs (80 atoms): 76 to 182 s each on 16 vCPUs (AMD EPYC).", "rev-vdW-DF2 single point on a slab in our DFT code, with a search for lower electronic states, 4 runs (80 to 102 atoms): 33 to 814 s each on 16 vCPUs (AMD EPYC, Intel Xeon).", "a search for a fragment's poses with the learned potential PET-MAD (102 atoms): 2,046 s on 16 vCPUs (Intel Xeon).", "a search for a step's saddles with the learned potential PET-MAD (102 atoms): 1,812 s on 16 vCPUs (Intel Xeon).", "rev-vdW-DF2 search for a saddle and its ends in our DFT code, with the learned potential PET-MAD choosing the steps (102 atoms): 1,219 s on 16 vCPUs (Intel Xeon).", "r²SCAN+rVV10 single point on a slab in our DFT code, with a search for lower electronic states, 2 runs (80 to 102 atoms): 150 to 196 s each on 16 vCPUs (AMD EPYC, Intel Xeon).", "optB88-vdW single point on a slab in our DFT code, with a search for lower electronic states, 2 runs (80 to 102 atoms): 52 to 67 s each on 16 vCPUs (AMD EPYC, Intel Xeon).", "RPBE single point on a slab in our DFT code, with a search for lower electronic states, 2 runs (80 to 102 atoms): 38 to 55 s each on 16 vCPUs (AMD EPYC, Intel Xeon).", "rev-vdW-DF2 force constants of an adsorbate by finite differences in our DFT code, 4 runs (102 atoms): 678 to 1,311 s each on 16 vCPUs (AMD EPYC, Intel Xeon)."]}